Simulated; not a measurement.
{"formula": "Fe3Ni4Ir", "space_group": "C2/m", "property": "Bader charges", "method": {"name": "r²SCAN, with Bader's analysis of the density", "program": "our DFT code", "known_error": "In our tests on over 100 crystals, our DFT code's and VASP's mean charges of an element differed by 0.01 e in the median, and by about 0.3 e at most, in perchlorates, where our DFT code's match a calculation with all the electrons."}, "notes": ["Sites are numbered by element in the order of the structure's list, and are given only where an element's atoms differ by 0.05 e or more.", "A Bader charge is not an oxidation state: in a salt it's usually smaller, and in an alloy it also counts how the atoms share the space.", "Our own script averages the atoms' charges, and gives any maximum of the density on a bond between two like atoms of a non-metal or metalloid to those atoms.", "Electrons between the atoms, as in an electride, count as an atom's unless the density has a maximum there.", "The values leave out spin–orbit coupling.", "The remaining notes are on the crystal's structure and ground state.", "r²SCAN puts the magnetic metals Cr, Fe and Co too low in energy beside many of their compounds, so one that has been made can seem unstable, most of all where that element is among its competing phases.", "The magnetic orders were compared without spin–orbit coupling, which is strong on Ir, and can change which is lowest.", "r²SCAN can give a metal moments that are too large, or that the real one lacks, and can choose the wrong order."], "values": {"mean_charges_e": {"Fe": 0.44, "Ni": -0.14, "Ir": -0.77}, "charges_of_unlike_sites_e": {"Fe1": 0.34, "Fe2": 0.49, "Ni1": -0.06, "Ni2": -0.22}, "mean_basin_volumes_Å3": {"Fe": 10.4, "Ni": 11.2, "Ir": 16.8}}, "structure": {"cell": {"a": 8.079, "b": 3.586, "c": 7.158, "beta": 116.43}, "sites": [["Fe", "2a", 0, 0, 0], ["Fe", "4i", 0.4968, 0, 0.2451], ["Ni", "4i", 0.2471, 0, 0.372], ["Ni", "4i", 0.2532, 0, 0.8774], ["Ir", "2c", 0, 0, 0.5]], "relaxed_in": "r²SCAN", "starting_structure": "a calculated one from the Alexandria database"}, "ground_state": {"method": "r²SCAN", "program": "our DFT code", "energy_above_hull_meV_per_atom": 42, "magnetic_order": "ferromagnetic"}, "run_times": {"this_property": ["Our DFT code, r²SCAN single point with Bader charges (8 atoms, 960 k-points, spin-polarised): 79 s on 16 vCPUs (AMD EPYC)."]}}